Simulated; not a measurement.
{"reaction": "[Ge(OH)₄] + H₃PO₄ ⇌ [Ge(H₂PO₄)(OH)₃(H₂O)]", "what": "Exchange of hydroxide, oxide or water for H₃PO₄, to give Ge(IV) with 1 × phosphate, at a net charge of 0", "ligand": {"name": "phosphate", "as_a_neutral_molecule": "H₃PO₄", "SMILES_without_its_movable_protons,_and_with_its_donors_numbered": "[O-:1]P([O-:2])([O-:3])=[O:4]"}, "about": "An equilibrium in water at 25 °C and infinite dilution, of the sort that decides what wet etches, cleans and polishes dissolve and keep in solution. A complex here has one central atom, and is given in its lowest form found, with whatever number of bound waters that has. Ions and ligands are crossed to fill series, so many of these species would really precipitate, polymerise or react further, or form too slowly to be seen, and none of that is considered.", "series": ["Exchange of hydroxide, oxide or water for H₃PO₄, to give M(IV) with 1 × phosphate, at a net charge of 0", "Exchange of hydroxide, oxide or water for L, with a charge of 0, to give Ge(IV) with 1 × L, at a net charge of 0", "Exchange of hydroxide, oxide or water for H₃PO₄, to give Ge(IV) with n × phosphate, at a net charge of 0", "Exchange of hydroxide, oxide or water for H₃PO₄, to give Ge(IV) with 1 × phosphate, at a net charge of q"], "method": {"solvent": "There are two models of the water, both inside a continuum. The fuller one gives each solute 12 explicit outer waters, beyond any that are bound to its centre. The other has no outer waters. The continuum has no hydrogen bonds, and hydrates small or highly charged ions too weakly, so without outer waters a reaction that neutralises charge is often too favourable by many powers of ten.", "structures": "The learned potential OrbMol-v2, with a cheap continuum and corrections from DFT, searched the number of bound waters, the donors, the protons' places, the shape and the conformation. The lowest forms were then relaxed in B3LYP-D4 by PySCF, in C-PCM water with SMD's radii, with def2-SVP on H to F, def2-TZVP on heavier atoms (less the main groups' f functions), and diffuse functions on N, chalcogens and halogens. They were ranked by their free energy in ωB97M-V, the main method, less 8 kJ/mol for each bound water, which is our estimate of its gain from outer waters. The lowest was given outer waters, as were any close second and any likely form with one or two more bound waters, which may last only among outer ones. The lowest of those was then taken, by that method and the potential's vibrations, or by DFT's own where those were in doubt. It's used in every method. The model with no outer waters uses the form from which that cluster was begun, which needn't be its own lowest. Except under its clusters, a species is described below as it is with no outer waters.", "outer_waters": "The learned potential searched about 250 arrangements of the outer waters on that form, and B3LYP-D4 relaxed the whole of the likeliest cluster in which the solute keeps its protons and ligands. Its vibrations are from one-sided differences of DFT's forces, less the potential's estimate of their anharmonic error. A solute X has the chemical potential of X(H₂O)₁₂, less that of (H₂O)₁₂ at a twelfth of the liquid's concentration. One minimum so stands for the liquid's many arrangements. Bound waters may come off as it relaxes, which leaves more than 12 outer ones, and those further ones are subtracted at water's own chemical potential. The solute's conformation isn't searched again among the waters, so it may keep an inner hydrogen bond that they would really open. A free ligand, or an ion with only water's ligands, usually has the mean of two or three independent searches. Any CCSD(T) value with outer waters is ωB97M-V's, plus what CCSD(T) changes in the reaction without them, in which each proton is for this counted as H₃O⁺ less H₂O. There is none if a species has another form among the waters.", "free_energies": "All methods share the terms for nuclear motion: a rigid rotor with B3LYP-D4's unscaled harmonic vibrations, from differences of its forces, with Grimme's free-rotor entropy for modes under about 100 cm⁻¹. Small imaginary wavenumbers, which waters' nearly free turns often give, count as real. The terms include the spin's multiplicity and the symmetry number, which for a complex and its clusters is that of its donors on the nearest ideal polyhedron, halved if it's chiral and its ligand isn't. A linear complex has the whole molecule's, if that is larger. Other forms, conformers and orbital degeneracy aren't counted. Solutes are at 1 mol/L, and water is the pure liquid.", "energies": "Final energies are single points by PySCF, in the def2-TZVPD basis with density fitting, in SMD's continuum of water at 25 °C, with SMD18's radii for Br and I and at least 2 Å for each metal. Elements past Kr have def2's scalar-relativistic core potentials, and there is no other relativity, no spin–orbit coupling and no counterpoise correction. The second continuum is C-PCM, with 1.2 times the van der Waals radii (1.32 Å for H, and at least 2.4 Å for metals) and no surface tensions. The values in a vacuum are on the same structures. There most ions with two or more negative charges don't bind their last electrons, which only the basis holds in. CCSD(T) is a composite estimate of its basis limit in a vacuum, with ωB97M-V's solvation energy added: Hartree–Fock in quadruple zeta, MP2's correlation extrapolated from triple and quadruple zeta (both by PySCF), and Psi4's DLPNO-CCSD(T) less its local MP2 in triple zeta, with its normal cut-offs, but for a tight one on pairs and looser ones on triples. The bases are jun-cc-pV(n+d)Z for H, B to F and Al to Cl, cc-pwCVnZ for the d block, and aug-cc-pwCVnZ less its highest diffuse shell for the heavier p block, with core potentials from Cu on. The d block's outer cores and the heavier p block's d shells are correlated, and other cores are frozen. On 14 small reactions of ours, the local approximation was 0.014 eV (0.6% of their mean size) from canonical CCSD(T) on average, and at most 0.04 eV (3%), and bound every complex a little too weakly.", "water": "With outer waters, a water molecule's chemical potential is the step from (H₂O)₁₂ to (H₂O)₁₃, by the means of about 16 searches of each. Without them, it's that of one molecule in the continuum, at 55.34 mol/L.", "properties": "Charges, spins and Wiberg's bond orders are of ωB97M-V's orbitals in SMD, in intrinsic atomic orbitals that are built on the free atoms' Hartree–Fock orbitals. The frontier levels are that calculation's too, where the lowest empty one is often a diffuse state, and the dipole is about the centre of mass.", "tests": "Of 464 species that were searched again with twice the starts, 13 came out over 14 kJ/mol lower with outer waters, which is 2.5 powers of ten in a constant, and 13 as much higher. The largest fall was 25 kJ/mol. Of 925 searches of outer waters on ions that had several, 1 ended over 25 kJ/mol above their middle one, or the lower of two. Such a stray is left out, but wouldn't be noticed in a complex with a ligand, which nearly always has only one. In 189 reactions with no outer waters, ωB97M-V/def2-QZVPPD was 2.9 kJ/mol from the main method on average (4.2% of their free energies' mean size). In 189 reactions with no outer waters, ωB97M-V by Psi4 was 0.9 kJ/mol from the main method on average (1.3% of their free energies' mean size).", "runs": "The runs below include those on rival forms, whose warnings needn't apply to the forms that are used."}, "results": [{"model": "with 12 outer waters", "equation": "[Ge(OH)₄] + H₃PO₄ ⇌ [Ge(H₂PO₄)(OH)₃(H₂O)]", "known_error": "We found too few measured constants of this sort to check it. As a rough guide, this is the check of our binding constants. Against 553 binding constants that were measured, or follow from measured constants, ωB97M-V's values with 12 outer waters were 2.5 powers of ten off on average (50% of their mean size), with a mean error of +1.8.", "scatter": "Independent searches of one solute's outer waters scatter by about 6 kJ/mol, which here is a standard deviation of about 1.3 in the value.", "log₁₀ K of exchange": {"ωB97M-V": 0.2, "PBE0-D3(BJ)": -3.2, "r²SCAN-D4": -2.2, "CCSD(T)": -1.5}, "agreement": "The 4 methods differ in sign, and span 3.4. They share the structures and the model of the water, whose errors aren't in that spread."}, {"model": "with no outer waters", "equation": "[Ge(OH)₄] + H₃PO₄ ⇌ [Ge(H₂PO₄)(OH)₃(H₂O)]", "known_error": "We found too few measured constants of this sort to check it. As a rough guide, this is the check of our binding constants. Against 553 binding constants that were measured, or follow from measured constants, ωB97M-V's values with no outer waters were 9.3 powers of ten off on average (185% of their mean size), with a mean error of +9.3.", "log₁₀ K of exchange": {"ωB97M-V": -1.5, "PBE0-D3(BJ)": -1.9, "r²SCAN-D4": -1.1, "LC-ωPBE-D3(BJ)": -2.0, "CCSD(T)": -3.2}, "agreement": "The 5 methods agree in sign, and span 2.1, or 140% of ωB97M-V's value. They share the structures and the model of the water, whose errors aren't in that spread.", "in_another_continuum": {"ωB97M-V in C-PCM": -1.8}}], "free_energy's_parts_kJ_per_mol": {"ωB97M-V energy in a vacuum": -28.7, "ωB97M-V SMD solvation": -19.2, "B3LYP-D4 nuclear motion, with spin and symmetry": 56.6, "total with no outer waters": 8.6, "ωB97M-V change to the model with outer waters": -9.7, "total with 12 outer waters": -1.0}, "species": [{"species": "[Ge(OH)₄]", "spin": "singlet", "coordination_number": 4, "shape": "tetrahedral", "bonds_to_the_centre": [{"donor": "OH", "B3LYP-D4_lengths_Å": [1.774, 1.774, 1.774, 1.774], "ωB97M-V_bond_orders": [0.78, 0.78, 0.78, 0.78]}], "ωB97M-V_charges_e": {"Ge": 1.8, "OH, on average": -0.45}, "most_positive_proton": {"on": "O", "ωB97M-V_charge_e": 0.421, "B3LYP-D4_bond_length_Å": 0.971}, "ωB97M-V_levels_eV": {"highest filled": -11.522, "lowest empty": 0.445}, "ωB97M-V_dipole_D": 0.01, "ωB97M-V_SMD_solvation_energy_kJ_per_mol": -80.2, "CCSD_T1_diagnostic": 0.0129, "B3LYP-D4_zero_point_energy_kJ_per_mol": 140.5, "B3LYP-D4_symmetric_stretch_of_the_bonds_to_the_centre_cm⁻¹": 674, "symmetry_number": 12, "searched": {"relaxations by the learned potential": 264, "constitutions ranked by DFT": 5, "forms that DFT began to relax": 7}, "its_clusters_with_outer_waters": [{"hydrogen_bonds_given_to_the_outer_waters": 4, "hydrogen_bonds_taken_from_them": 3, "ωB97M-V_charge_on_them_e": 0.18, "B3LYP-D4_bonds_to_the_centre_Å": {"OH": [1.765, 1.769, 1.777, 1.778]}, "ωB97M-V_chemical_potential_less_that_with_no_outer_waters_kJ_per_mol": 5.1}, {"hydrogen_bonds_given_to_the_outer_waters": 4, "hydrogen_bonds_taken_from_them": 5, "ωB97M-V_charge_on_them_e": 0.08, "B3LYP-D4_bonds_to_the_centre_Å": {"OH": [1.765, 1.768, 1.78, 1.783]}, "ωB97M-V_chemical_potential_less_that_with_no_outer_waters_kJ_per_mol": 11.3}, {"hydrogen_bonds_given_to_the_outer_waters": 4, "hydrogen_bonds_taken_from_them": 5, "ωB97M-V_charge_on_them_e": 0.08, "B3LYP-D4_bonds_to_the_centre_Å": {"OH": [1.767, 1.77, 1.775, 1.782]}, "ωB97M-V_chemical_potential_less_that_with_no_outer_waters_kJ_per_mol": 9.2}]}, {"species": "H₃PO₄", "spin": "singlet", "the_ligands'_movable_protons_are_on": {"phosphoryl O": 3}, "most_positive_proton": {"on": "O", "ωB97M-V_charge_e": 0.447, "B3LYP-D4_bond_length_Å": 0.974}, "ωB97M-V_most_negative_donor's_charge_e": -1.07, "ωB97M-V_levels_eV": {"highest filled": -11.411, "lowest empty": 0.732}, "ωB97M-V_dipole_D": 5.22, "ωB97M-V_SMD_solvation_energy_kJ_per_mol": -77.8, "CCSD_T1_diagnostic": 0.0125, "B3LYP-D4_zero_point_energy_kJ_per_mol": 125.3, "symmetry_number": 1, "searched": {"relaxations by the learned potential": 176, "constitutions ranked by DFT": 1, "forms that DFT began to relax": 5}, "its_clusters_with_outer_waters": [{"hydrogen_bonds_given_to_the_outer_waters": 3, "hydrogen_bonds_taken_from_them": 3, "ωB97M-V_charge_on_them_e": 0.23, "ωB97M-V_chemical_potential_less_that_with_no_outer_waters_kJ_per_mol": -22.8}, {"hydrogen_bonds_given_to_the_outer_waters": 3, "hydrogen_bonds_taken_from_them": 5, "ωB97M-V_charge_on_them_e": 0.2, "ωB97M-V_chemical_potential_less_that_with_no_outer_waters_kJ_per_mol": -31.6}, {"hydrogen_bonds_given_to_the_outer_waters": 3, "hydrogen_bonds_taken_from_them": 4, "ωB97M-V_charge_on_them_e": 0.23, "ωB97M-V_chemical_potential_less_that_with_no_outer_waters_kJ_per_mol": -32.0}]}, {"species": "[Ge(H₂PO₄)(OH)₃(H₂O)]", "spin": "singlet", "coordination_number": 5, "shape": "trigonal bipyramidal", "opposite_each_other": ["H₂O and phosphoryl O of H₂PO₄"], "bonds_to_the_centre": [{"donor": "phosphoryl O of H₂PO₄", "B3LYP-D4_lengths_Å": [1.886], "ωB97M-V_bond_orders": [0.54]}, {"donor": "OH", "B3LYP-D4_lengths_Å": [1.777, 1.779, 1.791], "ωB97M-V_bond_orders": [0.77, 0.77, 0.72]}, {"donor": "H₂O", "B3LYP-D4_lengths_Å": [2.104], "ωB97M-V_bond_orders": [0.33]}], "ωB97M-V_charges_e": {"Ge": 1.76, "H₂PO₄": -0.68, "OH, on average": -0.44, "H₂O": 0.23}, "the_ligands'_movable_protons_are_on": {"phosphoryl O": 2}, "most_positive_proton": {"on": "O", "ωB97M-V_charge_e": 0.45, "B3LYP-D4_bond_length_Å": 0.974}, "ωB97M-V_levels_eV": {"highest filled": -11.178, "lowest empty": 0.428}, "ωB97M-V_dipole_D": 16.38, "ωB97M-V_SMD_solvation_energy_kJ_per_mol": -177.2, "CCSD_T1_diagnostic": 0.0129, "B3LYP-D4_zero_point_energy_kJ_per_mol": 277.2, "symmetry_number": 3, "searched": {"relaxations by the learned potential": 660, "constitutions ranked by DFT": 45, "forms that DFT began to relax": 17}, "other_forms": [{"form": "[Ge(H₂PO₄)(OH)₃]", "spin": "singlet", "shape": "tetrahedral", "donors": {"phosphoryl O of H₂PO₄": 1, "OH": 3}, "the_ligands'_movable_protons_are_on": {"phosphoryl O": 2}, "free_energy_above_it_with_no_outer_waters_kJ_per_mol": {"ωB97M-V": -2.6, "PBE0-D3(BJ)": -5.3, "r²SCAN-D4": 1.0, "LC-ωPBE-D3(BJ)": -6.2}}, {"form": "[Ge(H₂PO₄)(OH)₃(H₂O)₂]", "spin": "singlet", "shape": "octahedral", "donors": {"phosphoryl O of H₂PO₄": 1, "OH": 3, "H₂O": 2}, "the_ligands'_movable_protons_are_on": {"phosphoryl O": 2}, "free_energy_above_it_with_no_outer_waters_kJ_per_mol": {"ωB97M-V": 26.2, "PBE0-D3(BJ)": 29.1, "r²SCAN-D4": 20.0, "LC-ωPBE-D3(BJ)": 32.5}}], "B3LYP-D4_harmonic_wavenumbers_cm⁻¹": "27 51 122 134 155 166 216 220 225 240 246 257 281 291 295 302 346 381 390 462 490 545 555 640 655 690 710 736 845 897 915 950 955 1017 1025 1194 1270 1598 3275 3716 3739 3770 3775 3788 3790", "B3LYP-D4_atoms_Å": "Ge 0.000 0.000 0.000; O 0.040 0.492 -1.820; P -0.826 0.215 -3.074; O -2.326 0.086 -2.580; O -0.688 1.198 -4.164; O -0.402 -1.219 -3.635; O -1.673 -0.629 -0.118; O 0.305 1.636 0.621; O -0.087 -0.483 2.046; O 1.329 -1.179 -0.094; H -2.375 -0.221 -1.634; H 0.378 2.265 -0.117; H -0.454 -1.948 -2.993; H -2.126 -0.746 0.733; H 0.000 -1.431 2.249; H 0.573 -0.027 2.598; H 1.649 -1.248 -1.009", "forms_compared_with_outer_waters": {"about": "Each is from its own search, and as DFT left it. Their free energies are by ωB97M-V and the learned potential's vibrations, and are unsure by about 10 kJ/mol. ", "forms": [{"form": "[Ge(H₂PO₄)(OH)₃(H₂O)]", "spin": "singlet", "shape": "trigonal bipyramidal", "donors": {"phosphoryl O of H₂PO₄": 1, "OH": 3, "H₂O": 1}, "the_ligands'_movable_protons_are_on": {"phosphoryl O": 2}, "free_energy_kJ_per_mol": 0}, {"form": "[Ge(H₂PO₄)(OH)₃]", "spin": "singlet", "shape": "tetrahedral", "donors": {"phosphoryl O of H₂PO₄": 1, "OH": 3}, "the_ligands'_movable_protons_are_on": {"phosphoryl O": 2}, "free_energy_kJ_per_mol": 9}]}, "its_clusters_with_outer_waters": [{"hydrogen_bonds_given_to_the_outer_waters": 6, "hydrogen_bonds_taken_from_them": 3, "ωB97M-V_charge_on_them_e": 0.38, "B3LYP-D4_bonds_to_the_centre_Å": {"phosphoryl O of H₂PO₄": [1.928], "OH": [1.773, 1.793, 1.796], "H₂O": [2.01]}, "ωB97M-V_chemical_potential_less_that_with_no_outer_waters_kJ_per_mol": -29.9}], "the_first_cluster's_B3LYP-D4_atoms_Å": "Ge 0.000 0.000 0.000; O -0.207 0.202 -1.906; P -0.994 -0.635 -2.933; O -2.481 -0.733 -2.384; O -0.922 -0.065 -4.305; O -0.440 -2.118 -2.953; O -1.705 -0.534 0.148; O 0.323 1.727 0.239; O 0.267 -0.229 1.979; O 1.391 -1.111 -0.239; H -2.442 -0.693 -1.382; H 0.532 2.192 -0.610; H -0.673 -2.743 -2.172; H -1.871 -1.360 0.682; H 0.206 -1.186 2.292; H 1.207 0.071 2.192; H 1.861 -0.879 -1.077; O 3.822 1.059 -0.130; H 4.788 1.132 -0.160; H 3.581 0.515 -0.912; O 0.138 -2.753 2.724; H 0.695 -3.230 2.067; H 0.465 -2.993 3.624; O -0.947 -3.781 -1.061; H -1.185 -4.652 -1.464; H -0.092 -3.912 -0.582; O 1.335 -3.683 0.433; H 2.175 -4.136 0.273; H 1.468 -2.735 0.159; O 1.480 1.378 -4.114; H 1.845 1.681 -4.958; H 0.636 0.916 -4.328; O 2.935 -0.338 -2.416; H 2.846 -1.220 -2.848; H 2.455 0.280 -3.012; O -1.704 -6.121 -2.257; H -1.760 -6.879 -1.653; H -1.080 -6.404 -2.944; O -2.215 -2.900 1.288; H -1.469 -2.964 1.925; H -1.877 -3.336 0.475; O 2.238 -2.750 -3.556; H 1.289 -2.574 -3.378; H 2.455 -3.516 -3.002; O 1.066 3.135 -2.001; H 1.194 2.551 -2.785; H 0.386 3.769 -2.273; O 2.745 0.598 2.363; H 3.293 -0.071 2.800; H 3.144 0.712 1.463; O 0.969 -3.336 5.272; H 1.081 -4.285 5.436; H 1.835 -2.950 5.479"}], "run_times": ["a search by a learned potential (OrbMol-v2, with a cheap continuum), with single points by B3LYP-D4 in C-PCM water in PySCF, 3 runs (3 to 12 atoms): 18 to 79 s each on 8 vCPUs (AMD EPYC, Intel Xeon).", "relaxation of the likeliest forms by B3LYP-D4 in C-PCM water, in PySCF, 4 runs (3 to 12 atoms): 17 to 182 s each on 4 vCPUs (AMD EPYC).", "a search by a learned potential (OrbMol-v2, with a cheap continuum), with single points and forces by B3LYP-D4 in C-PCM water in PySCF (15 atoms): 105 s on 8 vCPUs (AMD EPYC).", "vibrations by B3LYP-D4 in C-PCM water, in PySCF, 3 runs (3 to 9 atoms): 5 to 113 s each on 4 vCPUs (AMD EPYC).", "def2-TZVPD single points in PySCF, in four functionals in SMD water, and in ωB97M-V also in C-PCM and a vacuum, 18 runs (3 to 20 atoms): 11 to 600 s each on 4 vCPUs (AMD EPYC, Intel Xeon).", "a search for forms with more bound waters by a learned potential (OrbMol-v2, with a cheap continuum), with single points by B3LYP-D4 in C-PCM water in PySCF, 2 runs (15 to 20 atoms): 37 to 58 s each on 8 vCPUs (AMD EPYC, Intel Xeon).", "a search of outer waters by a learned potential (OrbMol-v2, with a cheap continuum), 8 runs (44 to 53 atoms): 474 to 1,463 s each on 32 vCPUs (AMD EPYC, Intel Xeon).", "relaxation with outer waters by B3LYP-D4 in C-PCM water, in PySCF, 8 runs (44 to 53 atoms): 493 to 872 s each on 16 vCPUs (AMD EPYC, Intel Xeon).", "vibrations with outer waters by B3LYP-D4 in C-PCM water, in PySCF, 8 runs (44 to 53 atoms): 1,465 to 2,658 s each on 32 vCPUs (AMD EPYC, Intel Xeon).", "def2-TZVPD single points in PySCF, in three functionals in SMD water, 7 runs (44 to 50 atoms): 518 to 1,460 s each on 16 vCPUs (AMD EPYC, Intel Xeon).", "a search by a learned potential (OrbMol-v2, with a cheap continuum), with single points by B3LYP-D4 in C-PCM water in PySCF (20 atoms): 169 s on 16 vCPUs (AMD EPYC).", "relaxation of the likeliest forms by B3LYP-D4 in C-PCM water, in PySCF, 3 runs (17 to 20 atoms): 272 to 840 s each on 8 vCPUs (AMD EPYC, Intel Xeon).", "a search by a learned potential (OrbMol-v2, with a cheap continuum), with single points and forces by B3LYP-D4 in C-PCM water in PySCF, 2 runs (20 atoms): 173 to 292 s each on 16 vCPUs (AMD EPYC, Intel Xeon).", "vibrations by B3LYP-D4 in C-PCM water, in PySCF, 3 runs (14 to 20 atoms): 162 to 483 s each on 16 vCPUs (AMD EPYC, Intel Xeon).", "def2-TZVPD single points in PySCF, in three functionals in SMD water (53 atoms): 728 s on 32 vCPUs (AMD EPYC)."]}